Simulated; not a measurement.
{"formula": "SrFeRhO6", "space_group": "P312", "property": "Bader charges", "method": {"name": "r²SCAN+U (U = 2.5 eV on Fe), with Bader's analysis of the density", "program": "our DFT code", "known_error": "In our tests on over 100 crystals, our DFT code's and VASP's mean charges of an element differed by 0.01 e in the median, and by about 0.3 e at most, in perchlorates, where our DFT code's match a calculation with all the electrons."}, "notes": ["A Bader charge is not an oxidation state: in a salt it's usually smaller, and in an alloy it also counts how the atoms share the space.", "Our own script averages the atoms' charges, and gives any maximum of the density on a bond between two like atoms of a non-metal or metalloid to those atoms.", "The remaining notes are on the crystal's structure and ground state.", "r²SCAN+U can choose the wrong magnetic order, or give one to a crystal that really has none."], "caution": "The crystal's structure or ground state is in some doubt; see the notes after the results.", "values": {"mean_charges_e": {"Sr": 1.71, "Fe": 2.0, "Rh": 1.87, "O": -0.93}, "mean_basin_volumes_Å3": {"Sr": 17.5, "Fe": 6.3, "Rh": 10.2, "O": 14.0}}, "structure": {"cell": {"a": 5.058, "c": 5.317}, "sites": [["Sr", "1a", 0, 0, 0], ["Fe", "1d", "1/3", "2/3", 0.5], ["Rh", "1f", "2/3", "1/3", 0.5], ["O", "6l", 0.0121, 0.3897, 0.6983]], "relaxed_in": "r²SCAN+U (U = 2.5 eV on Fe)", "starting_structure": "a calculated one from the Alexandria database"}, "ground_state": {"method": "r²SCAN+U", "program": "our DFT code", "energy_above_hull_meV_per_atom": 98, "magnetic_order": "antiferromagnetic"}, "notes_on_the_results": {"notes": ["The remaining notes are on the crystal's structure and ground state.", "The crystal's relaxation began in space group C2 with 9 atoms in the primitive cell, and ended within 0.03 Å of the higher symmetry of space group P312.", "Against the structure on which the magnetic orders were first compared, the lowest one's relaxation strains the crystal by up to 1.6% and shifts atoms by up to 0.07 Å.", "The crystal has moments on Rh, which has no U, and in our tests on such compounds the gap in r²SCAN+U was typically a third of HSE06's.", "The ground state leaves out spin–orbit coupling, which is strong on Rh, and can change or remove the moments, and with them the order and any gap."]}, "run_times": {"this_property": ["Our DFT code, r²SCAN+U single point with Bader charges (18 atoms, 256 k-points, spin-polarised): 50 s on 16 vCPUs (AMD EPYC)."]}}